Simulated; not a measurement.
{"formula": "FePt", "space_group": "P4/mmm", "property": "dilute substitutional solute", "of": {"solute": "Co"}, "method": {"name": "r²SCAN supercell, relaxed in a fixed cell and corrected for its strain", "program": "dft", "known_error": "In pure non-magnetic metals, plain r²SCAN missed 22 measured heats of solution by 0.13 eV on average and up to 0.5, 32 changes of volume by 0.6 Å³ and up to 3.8, with transition metals' the worst, and 18 bindings with a vacancy by 0.07 eV and up to 0.2, and all three heats at saturation were 0.3 to 0.7 eV too high; no compound was checked; no magnet was checked in this functional."}, "notes": ["One atom of Co took the place of one of Fe or Pt in a ferromagnetic supercell of 64 atoms that repeats every 10.7 Å, and the atoms were relaxed in the fixed cell. Each of two unlike sites was calculated.", "No site between the atoms was calculated. Each relaxation kept its starting symmetry, so a lower form with less would have been missed. Zero-point motion and the entropy of vibrations are left out.", "The values leave out spin–orbit coupling.", "The remaining notes are on the crystal's structure and ground state.", "r²SCAN can give a metal moments that are too large, or that the real one lacks, and can choose the wrong order."], "structure": {"cell": {"a": 2.732, "c": 3.726}, "sites": [["Fe", "1a", 0, 0, 0], ["Pt", "1d", 0.5, 0.5, 0.5]], "relaxed_in": "r²SCAN", "starting_structure": "a measured one from the Crystallography Open Database"}, "values": {"replaces": "Fe", "heat_of_solution_from_its_element_eV": -0.25, "chemical_potential_of_the_replaced_atom_for_that_heat_from_its_element_eV": -0.43, "heat_of_solution_at_saturation_eV": -0.01, "change_of_volume_Å3_per_solute_atom": -0.5, "solute_moment_μB": 2.2}, "ground_state": {"method": "r²SCAN", "program": "dft", "energy_above_hull_meV_per_atom": 0, "magnetic_order": "ferromagnetic"}, "notes_on_the_results": {"notes": ["Its heat of solution on Fe is −0.25 eV, counted from ferromagnetic fcc Co (space group Fm-3m, lower in r²SCAN than its usual form), so dissolving it gives off heat. That is for the growth of the host that favours the solute most, with a chemical potential, counted from the element at 0 K, of −0.43 eV for Fe, in equilibrium with solid Fe₃Pt₅ from Alexandria. It would be 0.20 eV on Pt, in the growth that favours each. So those differences aren't site preferences. In a growth in which the host is poorest in Fe, the Co prefers the site of Fe to that of Pt by 0.80 eV. In a growth in which the host is poorest in Pt, the Co prefers the site of Fe to that of Pt by 0.09 eV. At saturation the heat on Fe is −0.01 eV, with chemical potentials, counted from the elements at 0 K, of −0.24 eV for Co and −0.43 eV for Fe, in equilibrium with solid FeCoPt₂ from OQMD. That heat depends on how stable solid FeCoPt₂ really is, for which only a predicted structure was used. With little or no cost even then, it may dissolve far beyond the dilute limit, or form a compound that isn't listed. r²SCAN puts the magnetic metal Co too low in energy beside many of its compounds, so a heat that is counted from it may be some tenths of an eV too high, above all where the solute loses its moment.", "Relaxing moves the nearest atoms: 8 Pt by under 0.01 Å on average; 4 Fe by 0.08 Å inwards on average. By the cell's stress and the host's bulk modulus, each atom of Co would shrink the crystal by 0.5 Å³, or 4% of a mean atom's volume. The Co has a moment of 2.17 μB, along the host's. It changes the crystal's net moment by −0.56 μB."]}, "run_times": {"this_property": ["Choice of a supercell: 3 s on 16 vCPUs (Intel Xeon).", "r²SCAN single point, 3 runs (2 atoms, 6,144 k-points, spin-polarised): 12 to 16 s each on 4 vCPUs (AMD EPYC), summing to 43 s.", "r²SCAN single point, 8 runs (64 atoms, spin-polarised): from 47 s (16 k-points) to 3.5 min (192 k-points) on 16 vCPUs (AMD EPYC), summing to 17 min.", "r²SCAN relaxation in a fixed cell, 4 runs (64 atoms, 16 k-points, spin-polarised): from 67 s (4 steps) to 83 s (5 steps) on 16 vCPUs (AMD EPYC), summing to 5.1 min.", "Together these used 6.0 vCPU-hours.", "Its runs, timed or not, include those on the perfect crystal, but not any shared ones behind its elements' energies and its competing phases."]}}